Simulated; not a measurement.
{"formula": "NbSbO4", "space_group": "Pna2_1", "property": "relaxed structure and ground state", "method": {"name": "r²SCAN", "program": "dft", "spin_orbit_shift_from": {"band gap": "r²SCAN+SOC", "formation energy": "r²SCAN+SOC"}, "in_general": "The crystal is relaxed with density functional theory in a plane-wave PAW code, using r²SCAN, a meta-GGA functional, with spin. DFT starts from a learned potential's guess (PET-MAD or PET-OMat) where that lies near the starting structure, and from the starting structure too where the guess goes far. A few collinear magnetic orders are tried wherever a moment survives, and the relaxation keeps the starting symmetry unless such an order lowers it. All this is at 0 K, for perfectly ordered crystals, without zero-point energy, spin–orbit coupling, a Hubbard U or long-range dispersion forces."}, "structure": {"cell": {"a": 5.567, "b": 4.93, "c": 11.915}, "sites": [["Nb", "4a", 0.1066, 0.014, 0], ["Sb", "4a", 0.0405, 0.4521, 0.253], ["O", "4a", 0.0768, 0.7025, 0.4361], ["O", "4a", 0.138, 0.2188, 0.5373], ["O", "4a", 0.1474, 0.8343, 0.8359], ["O", "4a", 0.1729, 0.1667, 0.1462]], "relaxed_in": "r²SCAN", "starting_structure": "a measured one from the Crystallography Open Database", "before_relaxation": {"space_group": "Pna2_1", "cell": {"a": 5.557, "b": 4.932, "c": 11.795}, "sites": [["Nb", "4a", 0.1055, 0.0083, 0], ["Sb", "4a", 0.0255, 0.4484, 0.2516], ["O", "4a", 0.0818, 0.7112, 0.4418], ["O", "4a", 0.1303, 0.2233, 0.5443], ["O", "4a", 0.1529, 0.8324, 0.8397], ["O", "4a", 0.1779, 0.1655, 0.1505]]}}, "values": {"volume_Å3_per_atom": 13.63, "density_g_per_cm3": 5.66, "formation_energy_eV_per_atom": -2.302, "cohesive_energy_eV_per_atom": 5.69, "band_gap_eV": 2.99, "least_direct_gap_eV": 3.09, "formation_energy_with_spin_orbit_eV_per_atom": -2.296, "band_gap_with_spin_orbit_eV": 2.97, "magnetic_order": "none"}, "measured": ["Measured at an unlisted temperature: a = 5.557 Å, b = 4.932 Å and c = 11.795 Å (Kristallografiya 26, 341, 1981; COD 1530606). The relaxed volume is 1.2% larger. In the measured cell, the relaxed fractional coordinates put every atom within 0.11 Å of its measured place."], "notes_on_the_results": {"notes": ["Relaxed NbSbO₄: space group Pna2_1, 24 atoms in the primitive cell, 13.63 Å³ per atom, 5.66 g/cm³", "Neighbours: Nb has 6 O at 1.84 to 2.16 Å [NbO₆ octahedron, uneven bonds, angles 77 to 100°]. Sb has 5 O (3 at 2.02 to 2.08 and 2 at 2.48 to 2.51 Å). O1 has 2 Nb at 1.89 and 2.13 Å (129° apart) and 1 Sb at 2.51 Å. O2 has 2 Nb at 1.84 and 2.08 Å (153° apart). O3 has 2 Sb at 2.02 and 2.08 Å and 1 Nb at 2.16 Å. O4 has 1 Nb at 1.93 Å and 2 Sb at 2.03 and 2.48 Å. The shortest Sb–Sb distance is 3.42 Å, Nb–Sb 3.55 Å and Nb–Nb 3.63 Å.", "Formation energy: −2.302 eV per atom, from bcc Nb (space group Im-3m), rhombohedral Sb (space group R-3m) and O₂ molecules.", "Magnetism: no moments survive from a start with parallel spins.", "Band gap (r²SCAN): 2.99 eV, indirect, from Γ to the zone-boundary point k = (0, 0.5, 0.5). The least direct gap is 3.09 eV, at Γ. Here k is in the reciprocal axes of the conventional cell.", "Band gap in r²SCAN, with spin–orbit coupling: 2.97 eV, against 2.99 eV without it. With it the least direct gap is 3.09 eV.", "In r²SCAN the coupling raises the formation energy by 0.006 eV per atom, to −2.296."]}, "run_times": {"this_calculation": ["r²SCAN single point, 3 runs (24 atoms): from 12 s (16 k-points) to 33 s (120 k-points) on 4 vCPUs (AMD EPYC), summing to 74 s.", "r²SCAN relaxation (24 atoms, 36 k-points, 8 steps): 13 s on 16 vCPUs (Intel Xeon).", "r²SCAN single point with band energies (24 atoms, 24 k-points, bands at 70 k-points): 11 s on 16 vCPUs (AMD EPYC).", "r²SCAN single point with band energies, 2 runs (24 atoms, 24 k-points): 19 s (bands at 15 k-points) and 22 s (bands at 16 k-points) on 4 vCPUs (AMD EPYC).", "r²SCAN+SOC single point with band energies (24 atoms, 16 k-points, bands at 14 k-points): 28 s on 16 vCPUs (Intel Xeon).", "Together these used 22 vCPU-minutes."]}}